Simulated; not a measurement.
{"formula": "LiZnN", "space_group": "F-43m", "property": "an insulator's quasiparticle gap, as photoemission measures it", "method": {"name": "a repeat of G₀W₀, starting from the crystal as relaxed in r²SCAN", "program": "VASP 6.6.1", "settings": {"start": "r²SCAN"}, "as_run": ["G₀W₀ was repeated only on a coarser k-mesh and with the smaller bases, with no estimate of the repeat's own error. The corrections for finer meshes and for the largest basis are our DFT code's in both results, and are unchecked."], "by_quantity": ["band gap, least direct gap: G₀W₀ from r²SCAN"], "the_first_calculation_in_general": "One step of many-body perturbation theory corrects a starting functional's band edges for screened exchange and correlation. Excitons, phonons and spin–orbit coupling, which usually lower absorption edges, are left out. Started from r²SCAN it averaged 0.1 eV above 24 simple solids' measured gaps, and started from HSE06 0.3, scattering by 0.2. From r²SCAN, shallow filled d levels left gaps too narrow, by 1.4 eV in CuCl and 0.5 in ZnO, probably partly because our basis is incomplete. Our DFT code calculates the quasiparticle levels. Our own scripts extrapolate them in plane waves and k-points, interpolate the corrections onto the crystal's denser bands, and for heavy atoms may estimate spin–orbit coupling from its effect in r²SCAN."}, "notes": ["VASP repeated G₀W₀ from r²SCAN on the ground state's structure, with its own PAW files, on 216 k-points. VASP also repeated the runs that extrapolate the basis, up to a cutoff of 400 eV in the screening, on a coarse mesh. The corrections for finer meshes and higher cutoffs are our DFT code's."], "caution": "Some of these results are doubtful; see the notes after them.", "structure": {"cell": {"a": 4.863}, "sites": [["Li", "4a", 0, 0, 0], ["Zn", "4b", 0.5, 0.5, 0.5], ["N", "4c", 0.25, 0.25, 0.25]], "relaxed_in": "r²SCAN", "starting_structure": "a measured one from the Crystallography Open Database"}, "values": {"band_gap_by_G₀W₀_from_r²SCAN_in_eV": 2.06, "least_direct_gap_by_G₀W₀_from_r²SCAN_in_eV": 2.06, "excess_of_the_least_direct_gap_over_the_band_gap_by_G₀W₀_from_r²SCAN_in_eV": 0}, "notes_on_the_results": {"notes": ["Band gap by G₀W₀: 2.06 eV with VASP's runs in place of those of our DFT code, against 2.00 from our DFT code alone.", "G₀W₀ was repeated only on a coarser k-mesh and with the smaller bases, with no estimate of the repeat's own error. The corrections for finer meshes and for the largest basis are our DFT code's in both results, and are unchecked."]}, "run_times": {"this_calculation": ["VASP, G₀W₀@r²SCAN quasiparticle energies with their ground state, 4 runs (3 atoms): from 27 s (16 k-points, 544 bands, 400 eV screening cutoff) to 3.7 min (6×6×6 k-mesh, 80 bands, 100 eV screening cutoff) on 16 vCPUs (AMD EPYC), summing to 5.3 min."]}}